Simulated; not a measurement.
{"formula": "La5Au3", "space_group": "C2/m", "property": "plasma frequency and Fermi velocity", "method": {"name": "r²SCAN", "program": "The DFT code and BoltzTraP2 26.3.1", "known_error": "In our tests on 28 metals, its plasma frequencies missed the measured ones by 13% in the median and were mostly too high, most of all in the magnets Fe and FeSn, at 1.7 and 2.6 times the measured."}, "notes": ["BoltzTraP2 interpolated the bands from 2575 irreducible k-points. The sums over the Fermi surface are at 300 K, without spin–orbit coupling. The plasma frequency is Drude's, unscreened. All electrons are taken to have one mean free path λ, which isn't calculated. Correlations that make electrons heavier are left out.", "These are the figures of the magnetic order that is given, and can change much with that order."], "caution": "The crystal's structure or ground state is in some doubt; see the notes after the results.", "values": {"plasma_frequency_eV": 1.88, "rms_fermi_velocity_1e5_m_per_s": 1.94, "resistivity_times_mean_free_path_1e-16_ohm_m2": 29.6, "lowest_plasma_frequency_eV": 1.72, "highest_plasma_frequency_eV": 2.13, "resistivity_times_mean_free_path_along_best_axis_1e-16_ohm_m2": 23.6, "resistivity_times_mean_free_path_along_worst_axis_1e-16_ohm_m2": 35.0, "spin_polarisation_of_current_percent": -6}, "structure": {"cell": {"a": 6.775, "b": 17.295, "c": 8.485, "beta": 104.08}, "sites": [["La", "4i", 0.2484, 0, 0.4658], ["La", "8j", 0.1591, 0.3105, 0.6982], ["La", "8j", 0.2114, 0.1046, 0.8693], ["Au", "4g", 0, 0.2497, 0], ["Au", "4h", 0, 0.1571, 0.5], ["Au", "4i", 0.4064, 0, 0.1686]], "relaxed_in": "r²SCAN", "starting_structure": "a calculated one from the Alexandria database"}, "ground_state": {"method": "r²SCAN", "program": "dft", "energy_above_hull_meV_per_atom": 49, "magnetic_order": "ferromagnetic", "kind_of_order_is_decided_in_this_method": false}, "notes_on_the_results": {"notes": ["The plasma frequency is 2.13 eV at 9° from [10−1], 1.77 at 23° from [101] and 1.72 along b, with a root mean square of 1.88.", "The resistivity times λ is 23.6 × 10⁻¹⁶ Ω m² at 20° from c, 32.8 at 20° from the normal to the bc plane and 35.0 along b, with a harmonic mean of 29.6.", "The mean plasma frequency is 1.29 eV for the majority spin and 1.37 eV for the minority spin, which add in squares. In these sums the two spins have 0.56 and 0.53 states per eV and atom, with root-mean-square velocities of 1.85 and 2.03 × 10⁵ m/s. With one relaxation time, the current's spin polarisation is 6%, in favour of the minority spin.", "The remaining notes are on the crystal's structure and ground state.", "Another structure of this formula, one from Alexandria in space group P6_3/mcm, lies 8 meV per atom below the crystal.", "The magnetic order is undecided, since a rougher run with opposed spins, which are slight within the atomic spheres, ended near or below parallel spins and wasn't followed up. DFT often gives a metal weak moments that the real one lacks, so this one's may not be real."]}, "run_times": {"this_property": ["r²SCAN single point with band energies, 15 runs (16 atoms, 192 k-points, spin-polarised): from 3.6 min (bands at 53 k-points) to 8.2 min (bands at 489 k-points) on 16 vCPUs (Intel Xeon), summing to 84 min.", "BoltzTraP2, band interpolation and Boltzmann transport, 5 runs (16 atoms): from 6 s (25 bands, 53 irreducible k-points) to 40 s (26 bands, 2,575 irreducible k-points) on 4 vCPUs (Intel Xeon), summing to 69 s.", "Together these used 23 vCPU-hours."]}}